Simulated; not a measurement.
{"formula": "C10H17ON", "space_group": "P1", "property": "Bader charges", "method": {"name": "r²SCAN+rVV10, with Bader's analysis of the density", "program": "our DFT code", "known_error": "In our tests on over 100 crystals, our DFT code's and VASP's mean charges of an element differed by 0.01 e in the median, and by about 0.3 e at most, in perchlorates, where our DFT code's match a calculation with all the electrons."}, "notes": ["Sites are numbered by element in the order of the structure's list, and are given only where an element's atoms differ by 0.05 e or more.", "A Bader charge is not an oxidation state: in a salt it's usually smaller, and in an alloy it also counts how the atoms share the space.", "Our own script averages the atoms' charges, and gives any maximum of the density on a bond between two like atoms of a non-metal or metalloid to those atoms.", "The remaining notes are on the crystal's structure and ground state.", "In a crystal of molecules, the gap in r²SCAN+rVV10 was typically 35 to 45% narrower than by G₀W₀ in our tests."], "structure": {"cell": {"a": 5.841, "b": 6.047, "c": 7.329, "alpha": 108.19, "beta": 103.07, "gamma": 100.42}, "sites": [["C", "1a", 0, 0, 0], ["C", "1a", 0.0133, 0.1849, 0.7528], ["C", "1a", 0.4208, 0.564, 0.3239], ["C", "1a", 0.4975, 0.6795, 0.766], ["C", "1a", 0.5485, 0.8184, 0.4796], ["C", "1a", 0.6763, 0.8051, 0.6831], ["C", "1a", 0.7004, 0.2214, 0.9449], ["C", "1a", 0.734, 0.9487, 0.404], ["C", "1a", 0.8425, 0.0551, 0.8438], ["C", "1a", 0.8728, 0.2, 0.5572], ["H", "1a", 0.1132, 0.3651, 0.8646], ["H", "1a", 0.1472, 0.0849, 0.7215], ["H", "1a", 0.2876, 0.9509, 0.379], ["H", "1a", 0.2669, 0.4779, 0.3614], ["H", "1a", 0.3512, 0.5749, 0.1764], ["H", "1a", 0.3452, 0.7602, 0.7712], ["H", "1a", 0.423, 0.488, 0.6719], ["H", "1a", 0.5453, 0.449, 0.3122], ["H", "1a", 0.5871, 0.6913, 0.9181], ["H", "1a", 0.5805, 0.2631, 0.8313], ["H", "1a", 0.5881, 0.1354, 1.0173], ["H", "1a", 0.6353, 0.9576, 0.2616], ["H", "1a", 0.7439, 0.3079, 0.5838], ["H", "1a", 0.8027, 0.6953, 0.6492], ["H", "1a", 0.8275, 0.3892, 0.0585], ["H", "1a", 0.8621, 0.8411, 0.3711], ["H", "1a", 1.0011, 0.2915, 0.4985], ["O", "1a", 0.3706, 0.9497, 0.5098], ["N", "1a", 0.1263, 0.9543, 0.1206]], "relaxed_in": "r²SCAN+rVV10", "starting_structure": "a measured one from the Crystallography Open Database"}, "values": {"mean_charges_e": {"C": 0.17, "H": 0.05, "O": -1.17, "N": -1.35}, "charges_of_unlike_sites_e": {"C1": 0.95, "C2": 0.0, "C3": -0.03, "C4": -0.03, "C5": 0.54, "C6": 0.04, "C7": -0.03, "C8": 0.01, "C9": 0.15, "C10": 0.03, "H1": 0.01, "H2": 0.05, "H3": 0.61, "H4": 0.01, "H5": 0.01, "H6": 0.03, "H7": 0.02, "H8": 0.01, "H9": 0.01, "H10": 0.06, "H11": 0.02, "H12": 0.0, "H13": 0.0, "H14": 0.0, "H15": 0.02, "H16": 0.01, "H17": 0.0}, "mean_basin_volumes_Å3": {"C": 8.0, "H": 6.5, "O": 15.5, "N": 22.7}}, "ground_state": {"method": "r²SCAN+rVV10", "program": "our DFT code", "energy_above_hull_meV_per_atom": 109, "magnetic_order": "none"}, "notes_on_the_results": {"notes": ["The remaining notes are on the crystal's structure and ground state.", "Its volume ends 9% smaller than in the measured structure from which it began. The calculation leaves out thermal and zero-point expansion."]}, "run_times": {"this_property": ["Our DFT code, r²SCAN+rVV10 single point with Bader charges (29 atoms, 180 k-points): 19 s on 16 vCPUs (Intel Xeon)."]}}